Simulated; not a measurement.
{"formula": "Au8Sb", "space_group": "I4/mmm", "property": "plasma frequency and Fermi velocity", "method": {"name": "r²SCAN", "program": "The DFT code and BoltzTraP2 26.3.1", "known_error": "In our tests on 28 metals, its plasma frequencies missed the measured ones by 13% in the median and were mostly too high, most of all in the magnets Fe and FeSn, at 1.7 and 2.6 times the measured."}, "notes": ["BoltzTraP2 interpolated the bands from 357 irreducible k-points. The sums over the Fermi surface are at 300 K, without spin–orbit coupling. The plasma frequency is Drude's, unscreened. All electrons are taken to have one mean free path λ, which isn't calculated. Correlations that make electrons heavier are left out."], "values": {"plasma_frequency_eV": 5.65, "rms_fermi_velocity_1e5_m_per_s": 8.58, "resistivity_times_mean_free_path_1e-16_ohm_m2": 14.0, "lowest_plasma_frequency_eV": 5.41, "highest_plasma_frequency_eV": 6.11, "resistivity_times_mean_free_path_along_best_axis_1e-16_ohm_m2": 11.9, "resistivity_times_mean_free_path_along_worst_axis_1e-16_ohm_m2": 15.3}, "structure": {"cell": {"a": 8.921, "c": 4.151}, "sites": [["Au", "8h", 0.3296, 0.3296, 0], ["Au", "8i", 0.3372, 0, 0], ["Sb", "2a", 0, 0, 0]], "relaxed_in": "r²SCAN", "starting_structure": "a calculated one from the Alexandria database"}, "ground_state": {"method": "r²SCAN", "program": "dft", "energy_above_hull_meV_per_atom": 70, "magnetic_order": "none"}, "notes_on_the_results": {"notes": ["The plasma frequency is 5.41 eV in the ab plane and 6.11 along c, with a root mean square of 5.65. On their own k-mesh, these sums have 0.30 states per eV and atom at the Fermi level.", "The resistivity times λ is 15.3 × 10⁻¹⁶ Ω m² in the ab plane and 11.9 along c, with a harmonic mean of 14.0."]}, "run_times": {"this_property": ["r²SCAN single point with band energies (9 atoms, 320 k-points, bands at 78 k-points): 18 s on 4 vCPUs (AMD EPYC).", "r²SCAN single point with band energies, 4 runs (9 atoms, 320 k-points): from 11 s (bands at 134 k-points) to 23 s (bands at 320 k-points) on 16 vCPUs (AMD EPYC), summing to 64 s.", "BoltzTraP2, band interpolation and Boltzmann transport, 3 runs (9 atoms, 5 bands): from 11 s (78 irreducible k-points) to 15 s (357 irreducible k-points) on 4 vCPUs (AMD EPYC), summing to 41 s.", "Together these used 21 vCPU-minutes."]}}